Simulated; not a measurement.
{"step": "chd* → cyclo[CH2CHCHCHCHCH]* + H*", "covered_by": "Br*, 6 in the cell, or 5.3 a nm²", "abbreviations": {"chd": "1,3-cyclohexadiene, C6H8"}, "face": "Mo(110)", "about": "Part of a network of reactions for the thermal atomic layer deposition of Mo on itself. The slab was cut from the crystal at rev-vdW-DF2's lattice (a = 3.149 Å), and is 6.7 Å thick, with its lowest 50% of atoms held. In rev-vdW-DF2's tests of this slab with Cl, CO and an adatom, a finer k-mesh than the energies' moved an energy of adsorption by up to 0.03 eV (1.5%), a wider cell (where the site was the same) by 0.02 eV (0.8%), and more held layers by 0.02 eV (0.9%), where the percentages are of those energies' mean size. ", "method": "Plane-wave PAW DFT in our DFT code. rev-vdW-DF2 made the structures and vibrations, from starts that learned potentials proposed, and r²SCAN+rVV10, optB88-vdW and RPBE are single points on those structures. optB88-vdW is close kin to rev-vdW-DF2, so their agreement shows little. RPBE has no dispersion, so it binds large fragments too weakly, to the slab and to each other. A star marks what is adsorbed. Energies are electronic, with no zero-point energy unless they say so. PET-MAD ran with D3 dispersion. The slab is Mo64, with its lowest 32 atoms held, in a cell of 1.12 nm² by 25 Å, with a dipole correction. Its k-mesh is 2×2 shifted for structures and 3×3 for energies, which are extrapolated from a Gaussian smearing of 0.2 eV. Each energy had a search for lower electronic states. rev-vdW-DF2's also tested for a magnet, and the other methods have spin only where it found one. In a bond or a structure the slab's atoms are marked (s) and the layer's (l), and z is from the slab's highest atom under the layer alone. Atoms count as bonded within 1.22 times the sum of their covalent radii plus 0.1 Å, and hollows of different stacking aren't told apart. Wavenumbers are with the slab held still, so by the reduced mass the stretch of a bond to one of its atoms is too low, by up to about half where that atom is much the lighter. The layer is held still too, so the stretch of a heavy atom's bond to one of its light atoms can be several times too low. The layer's copies are spectators, and whatever the equation names is added to them. Every structure has that same count, which stay whole on the slab but are arranged anew, and its energy is taken against the layer alone, as its own search arranged it, which needn't be the lowest way. What is added can squeeze the spectators into the rest of a small cell, which can cost more than on a wide face at this coverage. Only a metal atom that is added, bare or in a complex, may bond to spectators, and not if one of its ligands is their like. Any other bond to one counts as another species, and so as another step. Whether such a layer would form, or last at a process's temperature, isn't tested here. Each reactant and product is at its lowest found, in a cell of its own with the whole layer.", "the_layer_alone_in_rev-vdW-DF2": {"copies_by_their_bonds": {"Br to 3 Mo": 6}}, "search": "The learned potential PET-MAD began 18 scans and 40 guesses with the bonds half made, tried tops in 64 further arrangements of the spectators, and refined the lowest. DFT tried 3 of its lowest paths, and a lower one may exist. Moves between sites, of the spectators too, are taken to be faster than the step.", "known_errors": ["Against 15 barriers of small molecules on Ru, Rh, Ir and NiAl, derived from measurements (three are those of functionals that match molecular beams, one of them RPBE), the mean absolute error was 0.41 eV (46% of the mean size) in rev-vdW-DF2, 0.50 (55%) in r²SCAN+rVV10, 0.35 (39%) in optB88-vdW and 0.16 (18%) in RPBE. On average rev-vdW-DF2 put the 7 from the gas 0.56 eV (77%) too low, the 5 splittings on the surface 0.29 eV (31%) too low and the 3 recombinations 0.28 eV (22%) too high. In rev-vdW-DF2, 29 differences between them of over 0.2 eV (0.87 on average) were 58% off, and 86% had the right sign. So rev-vdW-DF2 missed our pass mark (0.2 eV and 25%, with differences under 50% off and 85% right in sign). RPBE met it. Trends between faces are barely tested. No measured case had a halogen, a precursor or a large ligand, or was on Mo or a silicide.", "That check is of clean faces. Among spectators only two values were checked, water's binding among O on Ru and CO's barrier to burning among O on Rh (with 0.44 of a layer, against the measured 0.5), and the mean absolute error was 0.18 eV (20% of the mean size) in rev-vdW-DF2, 0.33 (37%) in r²SCAN+rVV10, 0.18 (21%) in optB88-vdW and 0.27 (30%) in RPBE. These are too few for a pass.", "A lower arrangement may exist. A fragment that is no step's reactant has seldom had such a start.", "Of 161 random states and tops on covered faces, a search twice as long from another seed found one lower by over 0.1 eV for 29 (18%), by 1.12 eV at most, and only a higher one for 25. It found one for 1 of the 2 that had none.", "In 14 random cases with no spin in the narrower cells, VASP's r²SCAN+rVV10 gave the saddles' heights over their two ends within 0.008 eV of this program's on average (1.0% of their mean size), and 0.04 eV at worst."], "outcome": "The top is a saddle that was converged on DFT's forces, with a negative curvature along its mode. DFT relaxations from its two sides gave the structures before and after it. Those could stop at 0.05 eV/Å, so either may be a shelf and no true minimum.", "top_above_the_reactants_eV": {"covered": {"rev-vdW-DF2": 0.23, "r²SCAN+rVV10": 0.25, "optB88-vdW": 0.29, "RPBE": 0.29, "range": "0.06 eV, 23% of their mean size (0.06 eV without RPBE)"}, "clean": {"rev-vdW-DF2": 0.24, "r²SCAN+rVV10": 0.27, "optB88-vdW": 0.27, "RPBE": 0.29}}, "top_above_the_free_molecule_eV": {"covered": {"rev-vdW-DF2": -1.18, "r²SCAN+rVV10": -1.42, "optB88-vdW": -0.97, "RPBE": 0.98, "range": "2.40 eV, 211% of their mean size (0.45 eV without RPBE)", "signs": "differ, but only by RPBE's"}, "clean": {"rev-vdW-DF2": -2.43, "r²SCAN+rVV10": -2.77, "optB88-vdW": -2.18, "RPBE": -0.71}}, "rise_of_the_top_from_the_clean_face_eV": {"rev-vdW-DF2": 1.25, "r²SCAN+rVV10": 1.35, "optB88-vdW": 1.21, "RPBE": 1.69, "range": "0.48 eV, 35% of their mean size (0.14 eV without RPBE)", "signs": "agree"}, "rates": {"about": "By transition-state theory, at kT/h over the highest in free energy of the top and the two sides, with no tunnelling, diffusion or count of equivalent paths. Where two fragments meet, a constant is per site, and is to be multiplied by both coverages. The adsorbate's atoms vibrate harmonically on a rigid slab, with imaginary modes and those under 50 cm⁻¹ raised to that, which understates the entropy of what is loosely bound. They leave out the layer's own vibrations and the entropy of its arrangements. The products apart have no energy here, so no rise to them is counted.", "°C": [200, 300, 400], "forward": {"rev-vdW-DF2_zero_point_change_to_the_top_eV": -0.13, "rev-vdW-DF2_prefactor_over_the_top_at_300_°C_per_s": "8.9e+12", "log10_rate_constant_per_s": {"rev-vdW-DF2": [11.8, 12.1, 12.3], "r²SCAN+rVV10": [11.6, 11.9, 12.1], "optB88-vdW": [11.2, 11.6, 11.9], "RPBE": [11.2, 11.5, 11.8], "range": [0.6, 0.6, 0.5], "range_without_RPBE": [0.6, 0.5, 0.4]}}, "from_the_gas": {"about": "Of an ideal gas that is trapped at every collision, and then either leaves or takes this step, on 15 sites a nm². It assumes a free way to where the path begins, which may be a ready hole in the layer, so the real chance may be orders of magnitude lower.", "collisions_per_site_and_s_at_10_Pa": [9000.0, 8200.0, 7600.0], "log10_chance_per_collision_if_the_way_in_is_free": {"rev-vdW-DF2": [0.0, 0.0, 0.0], "r²SCAN+rVV10": [0.0, 0.0, 0.0], "optB88-vdW": [0.0, 0.0, 0.0], "RPBE": [-15.1, -13.4, -12.1], "range": [15.1, 13.4, 12.1], "range_without_RPBE": [0.0, 0.0, 0.0]}}}, "in_rev-vdW-DF2": {"apart": {"chd*": "C to 2 Mo (×3); C to 1 Mo (×2); H to 1 Mo", "H*": "H to 3 Mo"}, "along_the_path": {"before": {"eV_against_the_top_on_the_structures_mesh": -0.22, "parting_C10–H11_Å": 1.18, "bonded": "C to 2 Mo (×3); C to 1 Mo (×2); H to 1 Mo"}, "top": {"eV_against_the_top_on_the_structures_mesh": 0.0, "parting_C10–H11_Å": 1.53, "bonded": "C to 2 Mo (×3); C to 1 Mo (×2); H to 1 Mo"}, "after": {"eV_against_the_top_on_the_structures_mesh": -0.5, "parting_C10–H11_Å": 2.39, "bonded": "C to 2 Mo (×3); C to 1 Mo (×2); H to 3 Mo"}}, "at_the_top": {"bonds_to_the_slab_Å": {"C1–Mo(s)": [2.39, 2.55], "C3–Mo(s)": [2.38, 2.44], "C5–Mo(s)": [2.23], "C10–Mo(s)": [2.33], "H11–Mo(s)": [1.79], "C13–Mo(s)": [2.34, 2.44]}, "own_bonds_Å": {"C1–C3": 1.46, "C3–C5": 1.47, "C5–C7": 1.51, "C7–C10": 1.5, "C1–C13": 1.49, "C10–C13": 1.49}, "bader_charge_e": -1.06, "bader_charges_e": {"C1": -0.24, "C3": -0.27, "C5": -0.22, "C7": 0.07, "C10": -0.13, "C13": -0.3}, "work_function_eV": {"the_layer_alone": 4.43, "with_it": 4.29}, "wavenumbers_cm-1": "897i 143 173 193 245 280 322 381 452 478 513 549 613 748 763 784 833 886 910 924 950 989 1043 1073 1107 1133 1162 1204 1272 1292 1311 1318 1335 1416 1760 2848 2943 2988 2996 3015 3033 3046", "to_the_nearest_spectators_Å": ["H6–Br(l) 2.61", "H4–Br(l) 2.62", "H14–Br(l) 2.64"], "structure_Å": "C1 0.00 0.00 2.04; H2 -0.88 -0.19 2.66; C3 0.58 1.34 2.05; H4 0.01 2.14 2.54; C5 2.04 1.47 2.16; H6 2.33 2.46 2.51; C7 2.73 0.37 2.94; H8 3.82 0.52 2.95; H9 2.40 0.39 4.01; C10 2.38 -0.97 2.35; H11 3.61 -1.09 1.44; H12 2.73 -1.83 2.94; C13 0.97 -1.14 1.93; H14 0.53 -2.08 2.28; Mo(s) -0.93 1.42 0.14; Mo(s) -0.17 -1.04 -0.11; Mo(s) 1.70 1.52 -0.04; Mo(s) 2.50 -1.07 0.03; Br(l) 2.01 5.02 2.08; Br(l) -2.56 2.30 2.08; Br(l) -1.49 -3.75 2.50"}}, "notes": ["In RPBE the reactant lies above the free molecule at this structure, so barriers and rates from that state mean little there."], "doubts": ["The barrier to getting through the layer from the gas has no estimate here, and may be what limits this step."], "run_times": ["a search for a fragment's layers with the learned potential PET-MAD (78 atoms): 1,186 s on 16 vCPUs (AMD EPYC).", "anneals by molecular dynamics, and relaxations with a learned potential, and not DFT (70 atoms): 137 s on one shared H100.", "relaxations with a learned potential, and not DFT (70 atoms): 1 s on one shared H100.", "rev-vdW-DF2 relaxation of a slab in our DFT code, 5 runs (70 atoms): 35 to 157 s each on 16 vCPUs (AMD EPYC, Intel Xeon).", "rev-vdW-DF2 single point on a slab in our DFT code, with a search for lower electronic states, 4 runs (70 to 84 atoms): 18 to 781 s each on 16 vCPUs (AMD EPYC, Intel Xeon).", "a search for a fragment's poses with the learned potential PET-MAD (78 atoms): 209 s on 16 vCPUs (AMD EPYC).", "a search for a step's saddles with the learned potential PET-MAD, 2 runs (78 to 84 atoms): 297 to 430 s each on 16 vCPUs (AMD EPYC, Intel Xeon).", "a search for a fragment's poses among spectators with the learned potential PET-MAD (84 atoms): 421 s on 16 vCPUs (AMD EPYC).", "rev-vdW-DF2 search for a saddle and its ends in our DFT code, with the learned potential PET-MAD choosing the steps (84 atoms): 1,112 s on 16 vCPUs (AMD EPYC).", "r²SCAN+rVV10 single point on a slab in our DFT code, with a search for lower electronic states, 2 runs (70 to 84 atoms): 139 to 226 s each on 16 vCPUs (AMD EPYC, Intel Xeon).", "optB88-vdW single point on a slab in our DFT code, with a search for lower electronic states, 2 runs (70 to 84 atoms): 65 to 120 s each on 16 vCPUs (Intel Xeon).", "RPBE single point on a slab in our DFT code, with a search for lower electronic states, 2 runs (70 to 84 atoms): 48 to 81 s each on 16 vCPUs (Intel Xeon).", "rev-vdW-DF2 force constants of an adsorbate by finite differences in our DFT code, 3 runs (84 atoms): 347 to 1,165 s each on 16 vCPUs (AMD EPYC, Intel Xeon)."]}